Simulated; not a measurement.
{"formula": "La2Pt3Al9", "space_group": "C2/c", "property": "relaxed structure and formation energy", "method": {"name": "r²SCAN", "program": "dft", "known_error": "On alloys and other crystals with few anions or none in our tests, it missed measured formation enthalpies by 0.05 eV per atom and volumes by 1.5% on average. Its competing phases and elements may have used any of our builds. Put on one zero, their energies agreed within 0.13 meV per atom in nine of ten, but about one magnetic run in fifty ended in another state."}, "notes": ["A learned potential took the relaxation's first steps, and DFT finished it. No distortion of lower symmetry was looked for, except any that an order of spins or orbitals brings, so the crystal may be unstable against one.", "The values with spin–orbit coupling rest on a further run, with no atom moved and the spins started along c. All the others leave it out.", "The hull is built from a list of measured and predicted phases of these elements, in the same method. Most of those were relaxed by a learned potential and then loosely by DFT, which in a few left the potential's cell as it was.", "In our tests the cohesive energies of 22 transition metals missed by 0.4 eV per atom on average, and a compound carries its elements' errors in proportion.", "The states at the Fermi level are averaged over about 0.1 eV.", "A label such as Pt1 counts that element's sites, in the structure's order.", "The formation energy is relative to double hcp La, fcc Pt and fcc Al.", "Our list of phases has no other structure of this formula, so none was compared."], "caution": "Some of these results are doubtful; see the notes after them.", "values": {"formation_energy_eV_per_atom": -0.884, "energy_above_hull_meV_per_atom": 37, "cohesive_energy_eV_per_atom": 4.97, "band_gap_eV": 0.0, "states_at_fermi_level_per_eV_per_atom": 0.34, "unenhanced_sommerfeld_coefficient_mJ_per_K2_per_mol_of_atoms": 0.8, "density_g_per_cm3": 7.39, "volume_Å3_per_atom": 17.75, "magnetic_order": "ferromagnetic", "kind_of_order_is_decided_in_this_method": true, "net_moment_μB_per_formula_unit": 0.7, "formation_energy_with_spin_orbit_eV_per_atom": -0.879, "band_gap_with_spin_orbit_eV": 0.0, "states_at_fermi_level_with_spin_orbit_per_eV_per_atom": 0.35, "dimensions_of_bonding": 3, "is_polar": false, "nearest_neighbours_Å": {"Pt–Al": 2.62, "La–Al": 3.07}, "neighbours": {"La": "11 Al at 3.07 to 3.22 Å and 6 Pt at 3.50 to 3.54 Å", "Pt1 and Pt2": "8 Al at 2.62 to 2.67 Å and 4 La at 3.50 to 3.54 Å", "Al1 and Al4": "2 Pt at 2.62 to 2.63 Å, 6 Al at 2.71 to 2.95 Å and 2 La at 3.16 to 3.22 Å", "Al2 and Al5": "3 Pt at 2.63 to 2.67 Å, 5 Al at 2.79 to 2.93 Å and 3 La at 3.07 to 3.14 Å", "Al3": "3 Pt (1 at 2.63, 1 at 2.64 and 1 at 2.65 Å), 5 Al at 2.73 to 2.95 Å and 2 La at 3.20 and 3.21 Å"}, "lowest_mixture_of_other_formulas": [{"formula": "La4Pt9Al24", "space_group": "P-1", "share_of_atoms": 0.755, "formation_energy_eV_per_atom": -0.968, "structure_is_by_analogy": true}, {"formula": "LaPtAl3", "space_group": "I4mm", "share_of_atoms": 0.153, "formation_energy_eV_per_atom": -0.922, "structure_is_from": "Alexandria"}, {"formula": "LaAl2", "space_group": "Fd-3m", "share_of_atoms": 0.092, "formation_energy_eV_per_atom": -0.541, "structure_is_from": "the Materials Project"}], "energy_above_that_mixture_meV_per_atom": 37}, "structure": {"cell": {"a": 13.378, "b": 7.696, "c": 10.63, "beta": 114.76}, "sites": [["La", "8f", 0.1687, 0.0841, 0.2501], ["Pt", "4c", 0.25, 0.25, 0], ["Pt", "8f", 0.0843, 0.2452, 0.4999], ["Al", "4e", 0, 0.3785, 0.25], ["Al", "8f", 0.0604, 0.0871, 0.9303], ["Al", "8f", 0.0991, 0.4169, 0.0508], ["Al", "8f", 0.1011, 0.3176, 0.7483], ["Al", "8f", 0.2246, 0.419, 0.4318]], "relaxed_in": "r²SCAN", "before_relaxation": {"source": "a calculated one from the Alexandria database", "space_group": "C2/c", "cell": {"a": 13.437, "b": 7.735, "c": 10.656, "beta": 114.68}, "sites": [["La", "8f", 0.1687, 0.084, 0.2501], ["Pt", "4c", 0.25, 0.25, 0], ["Pt", "8f", 0.0845, 0.245, 0.5003], ["Al", "4e", 0, 0.3775, 0.25], ["Al", "8f", 0.0599, 0.0865, 0.9287], ["Al", "8f", 0.1003, 0.4166, 0.0536], ["Al", "8f", 0.1016, 0.3175, 0.7487], ["Al", "8f", 0.2243, 0.4186, 0.4304]]}}, "notes_on_the_results": {"notes": ["DFT often gives a metal weak moments that the real one lacks, so this one's may not be real."]}, "run_times": {"relaxation_and_ground_state": ["The learned potential PET-MAD, first guess at the structure, which DFT may not use (28 atoms): 22 s on 4 vCPUs (AMD EPYC).", "r²SCAN single point, 12 runs: from 14 s (28 atoms, 72 k-points, light settings) to 1.7 min (28 atoms, 72 k-points, spin-polarised, light settings) on 16 vCPUs (Intel Xeon), summing to 10 min.", "r²SCAN relaxation, 3 runs (28 atoms): from 20 s (100 k-points, 4 steps) to 1.7 min (100 k-points, spin-polarised, 5 steps) on 16 vCPUs (Intel Xeon), summing to 2.8 min.", "r²SCAN single point with band energies (28 atoms, 200 k-points, bands at 154 k-points, spin-polarised): 99 s on 16 vCPUs (Intel Xeon).", "r²SCAN single point with density of states (28 atoms, 48 k-points, 384-point k-mesh for the density of states, spin-polarised): 38 s on 16 vCPUs (Intel Xeon).", "r²SCAN+SOC single point with density of states (28 atoms, 48 k-points, 384-point k-mesh for the density of states): 2.8 min on 16 vCPUs (Intel Xeon).", "Together these used 4.9 vCPU-hours."]}}